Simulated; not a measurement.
{"formula": "BaCa3Pd", "space_group": "Pm-3m", "property": "a calculation that gave no result", "of": {"calculation": "magnetocrystalline anisotropy", "settings": {"functional": "r2SCAN", "self-consistent": false}}, "method": {"name": "magnetocrystalline anisotropy, for the crystal as relaxed in r²SCAN", "program": "dft"}, "notes": ["The remaining notes are on the crystal's structure and ground state.", "r²SCAN can give a metal moments that are too large, or that the real one lacks, and can choose the wrong order."], "structure": {"cell": {"a": 5.804}, "sites": [["Ba", "1a", 0, 0, 0], ["Ca", "3c", 0, 0.5, 0.5], ["Pd", "1b", 0.5, 0.5, 0.5]], "relaxed_in": "r²SCAN", "starting_structure": "a calculated one from the Alexandria database"}, "ground_state": {"method": "r²SCAN", "program": "dft", "energy_above_hull_meV_per_atom": 21, "magnetic_order": "ferromagnetic"}, "notes_on_the_results": {"notes": ["No orbital moments are given, since the spins' response to spin–orbit coupling could not be solved. By its cubic symmetry the crystal has no anisotropy of second order."]}, "run_times": {"this_calculation": ["r²SCAN single point with force-theorem magnetic anisotropy, stopped by an error, 2 runs (5 atoms, 256 k-points, spin-polarised): 15 to 46 s each on 16 vCPUs (AMD EPYC)."]}}